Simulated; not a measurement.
{"formula": "KYbSe2", "space_group": "R-3m", "property": "phonon-limited electrical resistivity", "method": {"name": "An attempt at harmonic phonons and their coupling to each spin's electrons by linear response in PBEsol, without spin–orbit coupling, and then at the Boltzmann equation with the spins held as they came out, whose result our own script scales to the converged plasma energies", "program": "dft"}, "notes": ["The second relaxation and the linear response have no dispersion forces.", "These numbers are for spins that are held in order, which can itself make directions differ. If the real crystal orders only below 300 K, or not at all, then at 300 K its current isn't polarised, and any disordered moments may scatter more than the phonons do.", "It's in PBEsol since we don't run r²SCAN's linear response on magnets.", "The remaining notes are on the crystal's structure and ground state.", "r²SCAN binds trivalent Yb too weakly, by about 0.6 eV for each Yb atom beyond its usual error, and divalent YbCl₂ by 0.4, in our tests against measurement. It also puts Yb's filled 4f levels too high, which narrows the gap of a compound of divalent Yb or closes it.", "r²SCAN+rVV10 can give a metal moments that are too large, or that the real one lacks, and can choose the wrong order."], "caution": "Some of these results are doubtful; see the notes after them.", "values": {"resistivity_300K_microohm_cm": null}, "structure": {"cell": {"a": 4.158, "c": 22.481}, "sites": [["K", "3a", 0, 0, 0], ["Yb", "3b", 0, 0, 0.5], ["Se", "6c", 0, 0, 0.2346]], "relaxed_in": "r²SCAN+rVV10", "starting_structure": "a measured one from the Crystallography Open Database"}, "measured": ["The measured Néel temperature is 0.29 K, by heat capacity and neutron diffraction, on a single crystal (Scheie et al., Nature Physics, 2023)."], "ground_state": {"method": "r²SCAN+rVV10", "program": "dft", "energy_above_hull_meV_per_atom": 0, "magnetic_order": "antiferromagnetic"}, "notes_on_the_results": {"notes": ["No value is given. PBEsol loses or turns 42% of its moments, so the response would be of another state than the ground state's. Either state may be the real one.", "Its moments change by 28% with the smearing and k-points of the linear response, so they are too fragile for it. The run's numbers follow all the same. They may be far off.", "The DFT code relaxed the crystal again in PBEsol, starting from the ground state's magnetic order, where its volume is 1.2% smaller. The moments within its atoms' spheres are 38% below the ground state's. Linear response gave its harmonic phonons and their coupling to each spin's electrons, on a mesh that stands for a supercell 11 Å wide.", "With the spins held as they came out, the Boltzmann equation gives a perfect crystal 47.5 μΩ cm from phonons at 300 K, as the inverse of its mean conductivity. Its principal values are 25.3, 50.4 and 260. The mean free path, weighted by the current, is 7.85 nm.", "Carriers, in PBEsol: those of each spin have a plasma energy of 1.13 eV and 0.62 states per eV per atom, with λ = 0.11 and λ_tr = 0.11. λ_tr counts each collision by how much it turns the current.", "The two spins conduct alike along every direction, so the current isn't polarised.", "By Drude's formula, the resistivity is scaled from the plasma energies on the Fermi surface's mesh to the converged ones. On half as many points along each axis of that mesh, it differs by up to 15%. For any spin that carries much of the current, the full mesh's density of states is within 3% of the converged one. The phonons' own mesh wasn't refined. At q = (0, 0, 1.5), q = (0, 0.25, −0.25), q = (0.5, 0, 0.5) and q = (0.5, −0.25, 0.75) in the reciprocal axes of the cell that is given, where a distortion would double the magnetic cell, the phonons are merely interpolated, so an instability there could be missed.", "Magnons and disorder of the spins are left out. They add to the resistivity and mix the two spins' currents, the more so the nearer the ordering temperature is, which isn't calculated here. PBEsol treats the f electrons of Yb as ordinary band electrons, which is wrong where they are nearly localised. Semilocal functionals put Yb's filled 4f levels too high, which makes metals of some of its compounds that are really insulators, and this may be one. Spin–orbit coupling, which mixes the spins, is left out too, and may matter with Yb.", "The remaining notes are on the crystal's structure and ground state.", "With an open 4f shell on Yb, the crystal may really have a gap: in our tests r²SCAN left none in NaYbS₂, to which HSE06 gave 2.2 eV."], "on_the_method": {"known_error": "It leaves out magnons and disorder of the spins, and in our tests it gave 0.24 to 0.79 times the measured resistivities of seven magnets that are ordered at 300 K, and Fe's current a polarisation of 21%, against 77% measured in a film (arXiv:2412.20531), but no crystal in those tests has f electrons among its bands. Those runs had passed the checks that this one failed."}}, "run_times": {"this_property": ["PBEsol single point (8 atoms, 48 k-points, spin-polarised): 7 s on 4 vCPUs (Intel Xeon).", "PBEsol single point (8 atoms, 432 k-points, spin-polarised): 41 s on 16 vCPUs (Intel Xeon).", "PBEsol relaxation (8 atoms, 200 k-points, spin-polarised, 5 steps): 26 s on 16 vCPUs (Intel Xeon).", "PBEsol DFPT electron–phonon coupling with its ground state and Boltzmann resistivity (8 atoms, 162 k-points, 6-point q-mesh, 3,072-point fine k- and q-mesh, spin-polarised): 1.7 h on 60 vCPUs (Intel Xeon).", "Together these used 102 vCPU-hours."]}}